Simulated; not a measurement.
{"formula": "CuVO3", "space_group": "R-3", "property": "point defect", "of": {"defect": "V vacancy"}, "method": {"name": "HSE06 supercell at one k-point, with the atoms held where r²SCAN left them after a search in PBEsol, and corrected for its size", "program": "VASP 6.6.1, with our DFT code for the band gap and the permittivities, and pydefect 0.10.1 for the correction", "known_error": "This sort of defect wasn't checked systematically, but donors' levels deeper than 0.1 eV were 0.3 eV from measured ones on average, and anion vacancies' 0.5 eV."}, "notes": ["Charges from +1 to −5 were calculated, in a supercell of 80 atoms whose images lie 9.9 Å apart. There, at one mean-value k-point, away from Γ, VASP relaxed 37 defect structures with PBEsol, and then, with r²SCAN, the best at each charge that the defect held. A relaxation stops, often at its first step in the second functional, once it is predicted to gain under 4 meV more in the first or 8 meV in the second, and that gain is counted. One that runs out of steps may have up to 50 meV left. The size correction (after Kumagai and Oba) uses a static permittivity of 17 to 46 by axis.", "The remaining notes are on the crystal's structure and ground state.", "r²SCAN puts Cu's and Ag's filled d levels too high, so such a compound's gap is typically 0.8 to 1.5 eV too narrow, and can close."], "caution": "Some of these results are doubtful; see the notes after them.", "values": {"stable_charges": null, "transition_levels": null}, "structure": {"cell": {"a": 4.929, "c": 14.059}, "sites": [["Cu", "6c", 0, 0, 0.1415], ["V", "6c", 0, 0, 0.3552], ["O", "18f", 0.0078, 0.37, 0.9237]], "relaxed_in": "r²SCAN", "starting_structure": "a calculated one from the Materials Project"}, "ground_state": {"method": "r²SCAN", "program": "our DFT code", "energy_above_hull_meV_per_atom": 0, "magnetic_order": "none"}, "notes_on_the_results": {"notes": ["VASP then ran HSE06 on four of the defect's structures and on the perfect cell, with the atoms held. Those are the states that were stable in r²SCAN or might become so, and the hybrid hasn't tested any other charge. The valence-band top is the perfect cell's highest level, moved by r²SCAN's step from its k-point to the true top, and the gap of 1.5 eV is HSE06's by our DFT code.", "Its levels in HSE06 aren't settled, since not every run finished soundly.", "Counting from the valence-band top, the study from r²SCAN's energies, in the same gap, has (0/−1) not settled; (−1/−2) not settled; (−2/−3) not settled; (−3/−4) not settled; (−4/−5) not settled. Not all of that study's levels are settled.", "These further numbers aren't settled. HSE06 has only a state at a charge of −5, and so no level."]}, "run_times": {"this_property": ["Our DFT code, r²SCAN single point (10 atoms, 98 k-points): 5 s on 4 vCPUs (AMD EPYC).", "Our DFT code, HSE06 single point with band energies (10 atoms, 196 k-points, bands at 6 k-points): 85 s on 16 vCPUs (AMD EPYC).", "Our DFT code, r²SCAN single point with band energies (10 atoms, 200 k-points, bands at 4 k-points): 5 s on 4 vCPUs (AMD EPYC).", "Our DFT code, r²SCAN DFPT Γ-point phonons, permittivity and Born charges with their ground state (10 atoms, 432 k-points, further k-points of its own for the field's response): 3.4 min on 4 vCPUs (Intel Xeon Platinum 8259CL).", "pydefect, finite-size charge corrections, 41 runs: 2 to 4 s each on 4 vCPUs, summing to 96 s.", "Its runs, timed or not, include those on the perfect crystal, and the semilocal search for the defect's structures."]}}